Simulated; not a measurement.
{"material": "amorphous Ge₃₃Ga₁₇Se₅₀", "family": "infrared chalcogenide glasses", "design": {"base": "Se", "second": "Ge", "second_percent": 33, "third": "Ga", "third_percent": 17, "fourth": null, "fourth_percent": 0}, "nominal_atomic_percent": {"Ga": 17.0, "Ge": 33.0, "Se": 50.0}, "method": "One cell of this glass, which learned potentials quenched from the melt and DFT then relaxed. One cell's values scatter about the glass's. The melts were cooled under a load, which was chosen to bring six trial glasses near their measured densities. So fast a quench leaves more disorder than a real glass has, and the composition may really crystallise or unmix. VASP then calculated the cells in r²SCAN+rVV10 at one k-point, without spin. A cell counts as relaxed if no force is over 0.15 eV/Å. A learned potential proposes how the ions follow a strain or a field, and directions in which it slides are pinned. That can leave one cell's modulus a fifth too high. The moduli are Voigt's averages, an upper bound. Neighbours are counted within 0.4 Å of the sum of their covalent radii but not across four-membered rings, and their means are over the atoms. The mean bond length averages each kind of bond's median. The formation energy is from the elements' crystals and molecules, whose runs had their own cutoff and k-meshes, with no correction. The electrons' responses are plain r²SCAN's. The spectrum is of independent electrons on a finer mesh, with the empty bands raised by HSE06's shift. Tauc's line is fitted where α is 100,000 to 400,000 per cm. The index is at 1550 nm, from that spectrum alone. The index leaves out the defects' absorption, below the Tauc gap or under 0.25 eV in r²SCAN. A nearly gapless cell's index can be a fifth from the others'.", "check_against_measurements": {"summary": "Against measurements on chalcogenide films and glasses, this method's mean error, and its root-mean-square error in a change, were: density 3% low and 4% (32 cases, and 1 with no value); Young's modulus 14% low and 20% (32 cases); index 7% high and 11% (18 cases); dielectric constant κ 4% high and 24% (8 cases, and 2 with no value); Tauc gap 22% low and 29% (27 cases). Over amorphous materials of all sorts, they were 1% high and 2% for 50 bond lengths, and 1% high and 13% for 53 coordination numbers. Between like materials the Tauc gap did no better than predicting no change. There were too few cases to judge dielectric constant κ. No formation energy or thermal conductivity was compared.", "properties": {"density": {"bar": "met", "least_change_taken_as_resolved": "10%"}, "Young's modulus": {"bar": "missed, with an error in a change of 20%, against a bar of 13% and 44% for predicting no change", "least_change_taken_as_resolved": "22%"}, "refractive index": {"bar": "missed, with an error in a change of 11%, against a bar of 3.5% and 22% for predicting no change", "least_change_taken_as_resolved": "13%"}, "mean bond length": {"bar": "missed, with an error in a change of 2.7% among films, against a bar of 2% and 22% for predicting no change", "least_change_taken_as_resolved": "4%"}, "mean coordination number": {"bar": "missed, with an error in a change of 13% (15% among films), against a bar of 10% and 69% for predicting no change", "least_change_taken_as_resolved": "17%"}}, "failed": {"Tauc gap, between like materials": "an error in a change of 29%, against a bar of 9% and 24% for predicting no change"}}, "atoms_in_the_cell": {"Ga": 16, "Ge": 32, "Se": 48}, "density_g_per_cm3": 4.889, "youngs_modulus_gpa": 40.939, "mean_coordination": 3.208, "mean_bond_length_angstrom": 2.5, "formation_energy_ev_per_atom": -0.275, "static_dielectric_constant": 15.979, "refractive_index": 3.458, "tauc_gap_ev": 0.983, "bulk_modulus_gpa": 25.905, "shear_modulus_gpa": 16.553, "electronic_dielectric_constant": 10.305, "hse06_gap_between_levels_at_gamma_ev": 1.029, "failures": [], "structure_from_the_learned_potential": {"cubic_cell_side_angstrom": 13.46, "positions_angstrom": {"Ga": [[4.478, 13.276, 3.332], [11.649, 9.468, 2.391], [7.075, 10.561, 8.574], [12.052, 10.739, 12.217], [2.508, 2.72, 4.79], [0.483, 5.839, 5.939], [3.751, 2.136, 1.361], [6.1, 7.349, 9.877], [12.304, 6.828, 12.856], [2.637, 12.447, 6.137], [11.827, 13.038, 9.548], [6.404, 7.202, 6.06], [5.713, 9.947, 11.96], [11.285, 3.689, 8.357], [9.083, 6.901, 3.833], [3.901, 9.53, 3.887]], "Ge": [[1.464, 3.302, 8.199], [2.214, 3.636, 12.215], [1.434, 5.587, 9.265], [5.696, 10.585, 5.073], [7.132, 0.512, 10.491], [8.838, 4.328, 1.606], [11.529, 7.175, 3.423], [8.958, 5.149, 11.403], [3.582, 9.619, 1.477], [12.824, 6.427, 10.459], [8.978, 13.182, 12.154], [8.35, 0.622, 8.281], [1.634, 1.074, 9.32], [10.746, 0.587, 0.235], [2.71, 7.574, 11.967], [6.588, 13.229, 1.828], [9.964, 0.232, 2.545], [5.941, 6.524, 2.362], [5.958, 3.015, 12.433], [10.069, 11.248, 3.239], [9.072, 3.547, 5.523], [7.646, 4.143, 8.767], [10.853, 10.435, 6.882], [7.906, 8.673, 12.226], [12.78, 5.19, 2.523], [7.988, 10.079, 4.204], [11.168, 3.338, 2.069], [1.953, 13.05, 2.796], [0.339, 10.971, 3.054], [5.465, 2.526, 10.006], [1.58, 11.922, 12.858], [0.527, 9.481, 8.762]], "Se": [[8.338, 3.092, 12.849], [6.74, 6.361, 11.98], [4.296, 11.315, 13.445], [1.261, 9.751, 1.03], [0.683, 10.124, 11.23], [4.393, 7.652, 0.499], [12.809, 11.611, 7.917], [4.154, 8.783, 10.264], [1.876, 10.266, 5.088], [3.335, 5.359, 10.711], [11.941, 2.568, 13.394], [8.491, 11.931, 7.153], [7.688, 8.424, 2.337], [7.239, 2.327, 6.914], [11.551, 1.596, 3.687], [1.429, 4.833, 3.898], [5.846, 5.787, 8.012], [11.176, 8.943, 0.001], [5.083, 12.839, 5.654], [5.366, 9.48, 7.17], [7.934, 1.44, 2.927], [4.521, 7.185, 4.394], [12.447, 12.348, 0.501], [9.61, 5.152, 7.476], [8.6, 8.366, 5.861], [11.894, 8.102, 9.077], [8.14, 8.655, 9.614], [13.05, 3.558, 6.671], [4.609, 2.346, 3.584], [3.321, 1.555, 11.022], [11.884, 4.186, 10.539], [1.525, 1.407, 1.254], [7.414, 5.212, 4.61], [3.448, 3.175, 6.916], [10.691, 1.243, 8.071], [13.423, 0.601, 10.959], [2.691, 12.549, 8.507], [10.252, 11.554, 10.723], [4.214, 4.237, 0.288], [2.128, 6.813, 7.379], [0.625, 5.936, 0.683], [8.004, 11.76, 0.432], [11.492, 11.873, 5.046], [5.876, 11.922, 10.165], [10.034, 5.988, 0.082], [1.241, 0.611, 4.943], [5.371, 0.847, 0.001], [12.234, 7.441, 5.675]]}}, "structure_relaxed_by_dft": {"cubic_cell_side_angstrom": 13.492, "positions_angstrom": {"Ga": [[4.474, 13.323, 3.363], [11.739, 9.56, 2.397], [7.288, 10.402, 8.702], [12.148, 10.759, 12.155], [2.415, 2.746, 4.817], [0.428, 5.843, 5.946], [3.77, 1.979, 1.348], [6.118, 7.365, 10.099], [12.15, 6.789, 12.917], [2.597, 12.512, 6.21], [11.825, 13.062, 9.299], [6.434, 7.294, 6.153], [6.381, 10.294, 12.32], [11.216, 3.653, 8.396], [9.051, 7.109, 3.693], [3.885, 9.529, 4.059]], "Ge": [[1.433, 3.4, 8.199], [2.26, 3.632, 12.229], [1.397, 5.651, 9.341], [5.662, 10.696, 5.206], [7.382, 0.425, 10.096], [8.434, 3.674, 1.983], [11.514, 7.263, 3.388], [8.96, 5.097, 11.595], [3.559, 9.501, 1.66], [12.827, 6.506, 10.523], [9.119, 13.215, 11.877], [8.143, 0.493, 7.625], [1.719, 1.17, 9.262], [10.761, 0.6, 0.066], [2.766, 7.671, 11.992], [6.418, 12.604, 1.88], [9.955, 0.217, 2.399], [5.963, 6.641, 2.329], [6.096, 2.686, 12.472], [10.094, 11.316, 3.226], [9.135, 3.74, 5.597], [7.526, 4.182, 8.719], [11.045, 10.234, 6.761], [8.123, 8.427, 12.393], [12.664, 5.204, 2.53], [7.948, 10.279, 4.187], [11.032, 3.306, 2.12], [1.892, 13.088, 2.986], [0.346, 11.045, 3.063], [5.684, 2.387, 10.032], [1.283, 12.817, 12.415], [0.713, 9.663, 8.868]], "Se": [[8.413, 2.934, 12.956], [6.683, 6.25, 12.182], [4.573, 11.195, 0.337], [1.268, 9.72, 1.241], [0.845, 10.44, 11.299], [3.96, 7.333, 0.827], [12.958, 11.628, 7.779], [4.275, 8.874, 10.486], [1.823, 10.344, 5.161], [3.331, 5.429, 10.773], [11.86, 2.668, 13.428], [8.858, 11.521, 7.308], [7.612, 8.651, 2.246], [7.06, 2.864, 6.686], [11.637, 1.471, 3.548], [1.315, 4.857, 3.876], [5.789, 5.938, 8.133], [11.254, 9.027, 0.01], [5.018, 12.943, 5.798], [5.457, 9.501, 7.278], [7.917, 1.35, 2.914], [4.591, 7.191, 4.483], [12.603, 12.48, 0.318], [9.624, 5.262, 7.609], [8.622, 8.48, 5.741], [12.046, 8.298, 9.189], [8.272, 8.461, 9.75], [13.031, 3.597, 6.707], [4.491, 2.378, 3.616], [3.344, 1.582, 11.002], [11.912, 4.237, 10.55], [1.478, 1.36, 1.335], [7.524, 5.37, 4.534], [3.4, 3.381, 6.885], [10.589, 1.267, 8.023], [13.336, 0.811, 10.776], [2.69, 12.597, 8.602], [10.445, 11.551, 10.578], [4.314, 4.027, 0.187], [2.026, 6.884, 7.429], [0.467, 5.823, 0.644], [8.312, 11.658, 13.449], [11.421, 11.996, 5.069], [6.065, 11.852, 10.234], [10.023, 5.915, 0.2], [1.12, 0.671, 5.131], [5.387, 0.62, 0.059], [12.203, 7.432, 5.668]]}}, "run_times": ["melt and quench on a learned NEP in LAMMPS, and an anneal on PET-MAD-S 1.6, 6 runs (96 to 104 atoms): 741 to 1,239 s each on 4 vCPUs (AMD EPYC, Intel Xeon).", "r²SCAN+rVV10 relaxation in VASP, 6 runs (96 to 104 atoms): 393 to 1,763 s each on 16 vCPUs (AMD EPYC, Intel Xeon).", "r²SCAN response to a field in VASP, 4 runs (96 to 104 atoms): 1,826 to 6,148 s each on 16 vCPUs (AMD EPYC).", "r²SCAN+rVV10 force constants in VASP, 3 runs (96 to 104 atoms): 372 to 769 s each on 16 vCPUs (AMD EPYC, Intel Xeon).", "r²SCAN+rVV10 elastic constants in VASP, 6 runs (96 to 104 atoms): 602 to 1,811 s each on 16 vCPUs (AMD EPYC, Intel Xeon).", "HSE06 levels in VASP, 4 runs (96 to 104 atoms): 152 to 265 s each on 16 vCPUs (AMD EPYC, Intel Xeon).", "r²SCAN optical spectrum in VASP, 4 runs (96 to 104 atoms): 328 to 781 s each on 16 vCPUs (AMD EPYC, Intel Xeon)."]}